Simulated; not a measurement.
{"formula": "Sc6Ge2PSe3", "space_group": "C2/m", "property": "electric field gradients and quadrupole couplings", "method": {"name": "r²SCAN", "program": "dft", "known_error": "In our tests on 74 crystals, 83 quadrupole couplings of various elements lay typically 10% from the measured ones, and within 25% four times in five, though small ones can be far off."}, "notes": ["The gradients are for atoms at rest. Vzz is the tensor's principal value of largest size. A coupling is the size of eQVzz/h, for the isotope's tabulated quadrupole moment Q (Stone, IAEA, INDC(NDS)-0833, 2021). A site's number counts its element's sites in the structure's order."], "caution": "Some of these results are doubtful; see the notes after them.", "structure": {"cell": {"a": 16.903, "b": 3.851, "c": 7.768, "beta": 103.94}, "sites": [["Sc", "4i", 0.1616, 0, 0.0906], ["Sc", "4i", 0.1688, 0, 0.5755], ["Sc", "4i", 0.4959, 0, 0.7627], ["Ge", "4i", 0.3335, 0, 0.6675], ["P", "2a", 0, 0, 0], ["Se", "2c", 0, 0, 0.5], ["Se", "4i", 0.3341, 0, 0.1656]], "relaxed_in": "r²SCAN", "starting_structure": "a calculated one from the Alexandria database"}, "values": {"sites": {"Sc1": {"Vzz_1e21_V_per_m2": 1.09, "asymmetry": 0.21, "Vzz_axis": "along its bonds to P and Se", "isotope": "45Sc", "quadrupole_coupling_size_MHz": 5.81, "highest_NQR_line_MHz": 1.24}, "Sc2": {"Vzz_1e21_V_per_m2": 0.24, "asymmetry": 0.05, "Vzz_axis": "at 55° to its shortest bond (to Ge)", "isotope": "45Sc", "quadrupole_coupling_size_MHz": 1.29, "highest_NQR_line_MHz": 0.276}, "Sc3": {"Vzz_1e21_V_per_m2": -1.13, "asymmetry": 0.2, "Vzz_axis": "along its bonds to Ge and Se", "isotope": "45Sc", "quadrupole_coupling_size_MHz": 6.02, "highest_NQR_line_MHz": 1.29}, "Ge": {"Vzz_1e21_V_per_m2": -0.48, "asymmetry": 0.12, "isotope": "73Ge", "quadrupole_coupling_size_MHz": 2.29, "highest_NQR_line_MHz": 0.381}, "P": {"Vzz_1e21_V_per_m2": -0.37, "asymmetry": 0.26}, "Se1": {"Vzz_1e21_V_per_m2": -1.56, "asymmetry": 0.76}, "Se2": {"Vzz_1e21_V_per_m2": -0.77, "asymmetry": 0.97}}}, "ground_state": {"method": "r²SCAN", "program": "dft", "energy_above_hull_meV_per_atom": 0, "magnetic_order": "none"}, "notes_on_the_results": {"notes": ["At Sc2, a coarser mesh of k-points changes the gradient by 6%.", "At Ge, P, Se1 and Se2, a coarser mesh of k-points may change the gradient by up to a quarter, or by 0.04 × 10²¹ V/m² where it is small.", "Where the asymmetry is near 1, Vzz's sign and axis say little."]}, "run_times": {"this_property": ["r²SCAN single point with electric field gradients, 2 runs (12 atoms): 17 s (405 k-points) and 28 s (864 k-points) on 16 vCPUs (AMD EPYC)."]}}